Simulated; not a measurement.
{"property": "binding energies and charge levels of a defect pair", "host": "β-Ga₂O₃", "formula": "Ga2O3", "space_group": "C2/m", "defect": "C on a site of O next to Hf on a site of Ga", "symbol": "C_O–Hf_Ga", "method": "The defects' values and the gaps are calculated by DFT, and not measured. The main ones are the hybrid HSE06's, with PBE0's and r²SCAN's beside them where those were obtained. The program is the DFT code, a plane-wave PAW code, at 420 eV, with one mean-value k-point in each supercell. In every functional the cell is held at r²SCAN's lattice, and the host's sites and the distances between them are r²SCAN's. At each charge r²SCAN relaxed many starts in the small cell (sites, bonds made or broken, spins and random moves), and the best of those in the main cell. HSE06 then relaxed the best few at the charges that might be stable, with further starts where a carrier might settle on one atom. PBE0, whose gap is wider, relaxed HSE06's lowest states again. Charged cells have Kumagai and Oba's correction (Phys. Rev. B 89, 195205), by our own code, with the static permittivity. Band edges are the perfect crystal's in the same functional, a hybrid's from a coarse mesh plus r²SCAN's change to a fine one, and they aren't shifted to the measured gap. As a check of the size, r²SCAN's lowest structures were relaxed again in the large cell. There is no spin–orbit coupling, dispersion term or vibrational energy. Each run's spin is collinear and fixed. Open shells with no net spin were tried only on dangling bonds in a covalent crystal, or where some moments had turned over by themselves. Holes on separate anions were mostly tried only with parallel spins, so their net spin is undecided.", "known_error": "Against 60 measured levels of pairs, most of them in Si and none a deep one in an oxide, this method's HSE06 missed by 0.09 eV on average and by at most 0.42, so close levels or spins may be in the wrong order, and 14 of the 60 came out metastable or at or beyond a band's edge. Against 18 measured binding energies HSE06 missed by 0.21 eV on average and by at most 0.74, nearly always binding too strongly. Other functionals' values weren't checked against measurements. Levels in wide-gap oxides and nitrides are probably less sure, since they move with the share of exact exchange. The large cell moved about 95% of r²SCAN's levels and bindings by 0.09 eV or less, though it tends to move a layered host's further. Searching 61 defects again, with three times the random moves, found a lower state in HSE06 for 5 of them, by 0.2 to 0.5 eV, and at 7 of 183 stable charges.", "definitions": "The two parts are nearest neighbours of their kinds of site, and an interstitial lies beside its partner or on an atom beside it. A binding energy is the separate parts' energy less the pair's, so it's positive where they attract. At a fixed charge the parts share it in the cheapest way that their counted states allow, which may leave a hole (h⁺) or an electron (e⁻) to the crystal. At a given Fermi level each has its own stable charge, and electrons come and go at that level. A neutral defect is the lowest of its neutral state and its charged ones with their carriers given to the crystal, at the band's edge or self-trapped. Each charge has the lowest sites, shape and spin that were found for it, so a level may join states on unlike sites. Levels are thermodynamic. Stable charges, structures and unlabelled values are HSE06's. A level at or just beyond an edge is of a localised state, and may lie inside the real gap, above all where HSE06's is too narrow. Another functional's values are for the same charges, from its own valence band, and may lie outside its own gap. They're left out where no such state was obtained in it, or its lowest isn't counted. A state isn't counted if a carrier has over 30% of its weight spread on the far half of the atoms, so shallow, hydrogen-like levels are missing, and such a donor or acceptor shows as charged across the gap. Nor is one in which the host breaks down at an extreme charge, by joining its anions with more holes than the parts bring or by further atoms leaving their sites, though most that have a milder charge's shape do count, as do most pairs with v_O at +2. Such states weren't searched in full. A state's energy is its cell's less the perfect cell's, with its electrons exchanged at the valence band's top and no reservoir for its atoms. Its nearest atoms are in Å from its middle. An atom's moment is the spin in its share of the cell, which can be a neighbour's dangling bond's. A small v is a vacancy.", "notes_with_values_in_HSE06_unless_they_name_another_method": ["Some of these results are doubtful; see the notes after them."], "band_gap_eV": {"HSE06": 4.18, "PBE0": 4.9, "r2SCAN": 3.03}, "binding_energies": {"at_fixed_charge": [{"reaction": "C_O(+4) + Hf_Ga(+1) → C_O–Hf_Ga(+5)", "binding_eV": {"HSE06": -2.11, "PBE0": -2.11, "r2SCAN": -1.98, "r2SCAN_in_the_large_cell": -2.03}}, {"reaction": "C_O(+2) + Hf_Ga(+1) → C_O–Hf_Ga(+3)", "binding_eV": {"HSE06": -1.2, "PBE0": -1.21, "r2SCAN": -1.16, "r2SCAN_in_the_large_cell": -1.16}}, {"reaction": "C_O(+1) + Hf_Ga(+1) → C_O–Hf_Ga(+2)", "binding_eV": {"HSE06": -0.46, "PBE0": -0.46, "r2SCAN": -0.49, "r2SCAN_in_the_large_cell": -0.51}}, {"reaction": "C_O(0) + Hf_Ga(+1) → C_O–Hf_Ga(+1)", "binding_eV": {"HSE06": -0.51, "PBE0": -0.52, "r2SCAN": -0.48, "r2SCAN_in_the_large_cell": -0.47}}, {"reaction": "C_O(-2) + Hf_Ga(+1) → C_O–Hf_Ga(-1)", "binding_eV": {"HSE06": 0.7, "PBE0": 0.7, "r2SCAN": 0.71, "r2SCAN_in_the_large_cell": 0.7}}], "by_fermi_level_in_HSE06": [{"fermi_level": "the host's own trapped hole's", "reaction": "C_O(+5) + Hf_Ga(+1) + e⁻ → C_O–Hf_Ga(+5)", "binding_eV": {"HSE06": -2.4}}, {"fermi_level": "mid-gap", "reaction": "C_O(+4) + Hf_Ga(+1) + 4 e⁻ → C_O–Hf_Ga(+1)", "binding_eV": {"HSE06": -1.33}}, {"fermi_level": "the conduction band's bottom", "reaction": "C_O(-2) + Hf_Ga(+1) → C_O–Hf_Ga(-1)", "binding_eV": {"HSE06": 0.7}}], "between_neutral_defects_in_HSE06": {"binding_eV": {"HSE06": 0.25}, "with_their_carriers_in_the_crystal": ["Hf_Ga(+1)"]}, "further_apart_in_r2SCAN": {"charge": -1, "about": "Some pairings beyond nearest neighbours, on the nearest pair's kinds of site, each relaxed once at its spin, with no search. A negative energy means that it's bound more strongly.", "pairings": [{"sites_apart_Å": 3.64, "energy_above_the_nearest_pair_eV": {"r2SCAN": -0.25}}]}}, "stable_charges_in_HSE06": [5, 3, 2, 1, -1], "charge_transition_levels": [{"transition": "(+5/+3)", "above_valence_band_eV": {"HSE06": 1.87, "PBE0": 2.26, "r2SCAN": 0.9, "r2SCAN_in_the_large_cell": 0.89}, "below_conduction_band_in_HSE06_eV": 2.31}, {"transition": "(+3/+2)", "above_valence_band_eV": {"HSE06": 1.9, "PBE0": 2.29, "r2SCAN": 0.97, "r2SCAN_in_the_large_cell": 0.99}, "below_conduction_band_in_HSE06_eV": 2.29}, {"transition": "(+2/+1)", "above_valence_band_eV": {"HSE06": 1.95, "PBE0": 2.34, "r2SCAN": 1.09, "r2SCAN_in_the_large_cell": 1.06}, "below_conduction_band_in_HSE06_eV": 2.23}, {"transition": "(+1/-1)", "above_valence_band_eV": {"HSE06": 3.22, "PBE0": 3.61, "r2SCAN": 2.33, "r2SCAN_in_the_large_cell": 2.35}, "below_conduction_band_in_HSE06_eV": 0.96}], "levels_of_metastable_charges_between": [{"transition": "(+5/+4)", "above_valence_band_eV": {"HSE06": 1.87, "PBE0": 2.26, "r2SCAN": 0.92, "r2SCAN_in_the_large_cell": 0.94}, "below_conduction_band_in_HSE06_eV": 2.31}, {"transition": "(+4/+3)", "above_valence_band_eV": {"HSE06": 1.87, "PBE0": 2.25, "r2SCAN": 0.88, "r2SCAN_in_the_large_cell": 0.84}, "below_conduction_band_in_HSE06_eV": 2.31}, {"transition": "(+1/0)", "above_valence_band_eV": {"HSE06": 3.43, "r2SCAN": 2.39}, "below_conduction_band_in_HSE06_eV": 0.75}, {"transition": "(0/-1)", "above_valence_band_eV": {"HSE06": 3.01, "r2SCAN": 2.27}, "below_conduction_band_in_HSE06_eV": 1.17}], "parts_alone": {"C_O": {"stable_charges_in_HSE06": [5, 4, 0, -1, -2], "charge_transition_levels": [{"transition": "(+5/+4)", "above_valence_band_eV": {"HSE06": 0.52, "PBE0": 0.91, "r2SCAN": -0.32, "r2SCAN_in_the_large_cell": -0.35}, "below_conduction_band_in_HSE06_eV": 3.66}, {"transition": "(+4/0)", "above_valence_band_eV": {"HSE06": 2.3, "PBE0": 2.68, "r2SCAN": 1.34, "r2SCAN_in_the_large_cell": 1.34}, "below_conduction_band_in_HSE06_eV": 1.89}, {"transition": "(0/-1)", "above_valence_band_eV": {"HSE06": 3.69, "PBE0": 4.07, "r2SCAN": 2.6, "r2SCAN_in_the_large_cell": 2.63}, "below_conduction_band_in_HSE06_eV": 0.49}, {"transition": "(-1/-2)", "above_valence_band_eV": {"HSE06": 3.96, "PBE0": 4.36, "r2SCAN": 3.24, "r2SCAN_in_the_large_cell": 3.24}, "below_conduction_band_in_HSE06_eV": 0.22}], "levels_of_metastable_charges_between": [{"transition": "(+4/+3)", "above_valence_band_eV": {"HSE06": 2.46, "PBE0": 2.84, "r2SCAN": 1.39, "r2SCAN_in_the_large_cell": 1.42}, "below_conduction_band_in_HSE06_eV": 1.73}, {"transition": "(+3/+2)", "above_valence_band_eV": {"HSE06": 2.19, "PBE0": 2.58, "r2SCAN": 1.23, "r2SCAN_in_the_large_cell": 1.21}, "below_conduction_band_in_HSE06_eV": 1.99}, {"transition": "(+2/+1)", "above_valence_band_eV": {"HSE06": 2.64, "PBE0": 3.03, "r2SCAN": 1.64, "r2SCAN_in_the_large_cell": 1.64}, "below_conduction_band_in_HSE06_eV": 1.54}, {"transition": "(+1/0)", "above_valence_band_eV": {"HSE06": 1.9, "PBE0": 2.29, "r2SCAN": 1.11, "r2SCAN_in_the_large_cell": 1.1}, "below_conduction_band_in_HSE06_eV": 2.28}]}, "Hf_Ga": {"stable_charges_in_HSE06": [1], "charge_transition_levels": []}}, "states": [{"method": "HSE06", "charge": 5, "stable_for_fermi_levels_eV": [0.0, 1.87], "net_spin_μB": 0, "structure": "One C lies between the sites, with 2 O at 1.27 to 1.29 Å and 1 Ga at 2.08 Å. One Hf lies 0.31 Å from a 6-fold site of Ga, with 5 O at 1.94 to 2.16 Å. A 3-fold site of O is empty, 1.70 Å from the C and 2.25 Å from the Hf. Those two atoms are 3.91 Å apart. Of the host's other atoms, these have drawn apart: O–Ga from 1.94 to 2.68 Å and Ga–O from 1.94 to 3.05 Å.", "energy_eV": {"HSE06": -11631.981}, "of_which_Kumagai_Oba_correction_eV": 4.204, "nearest_atoms": ["C 0.67 1.43 -0.99", "Hf -0.55 -1.59 1.18", "O 1.94 1.40 -1.08", "O 0.14 2.48 -0.46", "O -0.64 -2.95 2.55", "O -0.12 -2.97 -0.19", "O -2.44 -1.33 0.58", "O 1.39 -1.10 1.47", "Ga -0.54 0.22 -2.18", "O -0.71 0.19 2.40", "Ga -0.68 1.78 1.40", "Ga -0.73 3.18 -2.32"]}, {"method": "HSE06", "charge": 4, "stable_for_fermi_levels_eV": null, "net_spin_μB": 1, "structure": "One C lies between the sites, with 2 O at 1.36 to 1.40 Å and 1 Ga at 2.01 Å. One Hf lies on a 6-fold site of Ga, with 5 O at 1.96 to 2.15 Å. A 3-fold site of O is empty, 1.48 Å from the C and 2.16 Å from the Hf. Those two atoms are 3.59 Å apart. Of the host's other atoms, these have drawn apart: O–Ga from 1.94 to 2.66 Å and Ga–O from 1.94 to 2.99 Å. Its largest moments, in μB, are 0.61 on C.", "energy_eV": {"HSE06": -11630.112}, "of_which_Kumagai_Oba_correction_eV": 2.806}, {"method": "HSE06", "charge": 3, "stable_for_fermi_levels_eV": [1.87, 1.9], "net_spin_μB": 0, "structure": "One O lies between the sites, with 1 C at 1.27 Å and 2 Ga at 2.01 to 2.51 Å. One C lies 0.83 Å from a 3-fold site of O, with 1 O at 1.27 Å and 2 Ga at 2.01 to 2.14 Å. One Hf lies on a 6-fold site of Ga, with 5 O at 1.98 to 2.12 Å. A 3-fold site of O is empty, 1.11 Å from the O, 2.29 Å from the C and 4.88 Å from the Hf.", "energy_eV": {"HSE06": -11628.242}, "of_which_Kumagai_Oba_correction_eV": 1.747, "nearest_atoms": ["O 0.65 -0.58 -0.37", "C -0.52 -0.19 -0.10", "Hf -1.46 1.94 1.50", "O -1.60 3.38 2.86", "Ga 1.86 -1.14 1.13", "Ga -1.54 0.34 -1.76", "O -3.40 1.82 0.95", "O -1.08 3.42 0.17", "O 0.53 1.75 1.96", "O -1.60 0.31 2.85", "Ga -1.43 -1.27 1.51", "Ga 1.73 0.52 -2.36", "Ga 1.75 -2.86 -2.39", "O 1.88 -1.17 -3.47", "O -1.07 -2.73 0.23", "O 1.34 1.91 -1.06"], "next_state_found": {"method": "HSE06", "higher_by_eV": {"HSE06": 0.06}, "net_spin_μB": 0, "structure": "One O lies between the sites, with 1 C at 1.27 Å and 2 Ga at 2.01 to 2.52 Å. One C lies 0.82 Å from a 3-fold site of O, with 1 O at 1.27 Å and 2 Ga at 2.01 to 2.15 Å. One Hf lies on a 6-fold site of Ga, with 5 O at 1.98 to 2.12 Å. A 3-fold site of O is empty, 1.12 Å from the O, 2.30 Å from the C and 4.86 Å from the Hf."}}, {"method": "HSE06", "charge": 2, "stable_for_fermi_levels_eV": [1.9, 1.95], "net_spin_μB": 1, "structure": "One O lies between the sites, with 1 C at 1.37 Å and 2 Ga at 1.93 to 2.34 Å. One C lies 0.67 Å from a 3-fold site of O, with 1 O at 1.37 Å, 2 Ga at 1.98 to 2.13 Å and 1 Hf at 2.34 Å. One Hf lies on a 6-fold site of Ga, with 5 O at 2.03 to 2.16 Å and 1 C at 2.34 Å. A 3-fold site of O is empty, 1.13 Å from the O, 2.43 Å from the C and 4.61 Å from the Hf. Its largest moments, in μB, are 0.58 on C and 0.18 on O.", "energy_eV": {"HSE06": -11626.344}, "of_which_Kumagai_Oba_correction_eV": 0.894, "nearest_atoms": ["O 0.64 -0.53 -0.36", "C -0.57 -0.02 0.01", "Hf -1.38 1.75 1.33", "Ga 1.78 -1.12 1.07", "Ga -1.58 0.32 -1.66", "O -1.10 3.40 0.18", "O -3.39 1.78 1.00", "O 0.55 1.84 2.08", "Ga 1.64 0.49 -2.22", "Ga -1.43 -1.30 1.48", "O -1.60 0.31 2.89", "O -1.59 3.32 2.80", "Ga 1.71 -2.89 -2.34", "O 1.84 -1.20 -3.41", "O 1.35 1.94 -0.99"], "next_state_found": {"method": "HSE06", "higher_by_eV": {"HSE06": 0.28}, "net_spin_μB": 1, "structure": "One C lies 0.79 Å from a 3-fold site of O, with 1 O at 1.42 Å, 2 Ga at 2.00 Å and 1 Hf at 2.33 Å. One Hf lies on a 6-fold site of Ga, with 5 O at 1.99 to 2.18 Å and 1 C at 2.33 Å. Those two atoms are 2.33 Å apart. Its largest moments, in μB, are 0.63 on C and 0.10 on Hf."}}, {"method": "HSE06", "charge": 1, "stable_for_fermi_levels_eV": [1.95, 3.22], "net_spin_μB": 0, "structure": "One Hf lies on a 6-fold site of Ga, with 5 O at 2.01 to 2.22 Å and 1 C at 2.16 Å. One C lies 0.67 Å from a 3-fold site of O, with 1 O at 1.55 Å, 2 Ga at 1.95 Å and 1 Hf at 2.16 Å. Those two atoms are 2.16 Å apart.", "energy_eV": {"HSE06": -11624.393}, "of_which_Kumagai_Oba_correction_eV": 0.311, "nearest_atoms": ["Hf 1.06 0.00 -0.22", "C -1.06 0.00 0.22", "O -1.39 0.00 1.74", "Ga -1.93 1.51 -0.63", "Ga -1.93 -1.52 -0.64", "O 1.31 1.65 -1.34", "O 1.32 -1.65 -1.35", "O 2.96 -0.01 0.60", "O 0.90 -1.58 1.32", "O 0.90 1.58 1.33"], "next_state_found": {"method": "HSE06", "higher_by_eV": {"HSE06": 0.72}, "net_spin_μB": 0, "structure": "One C lies 0.66 Å from a 3-fold site of O, with 1 O at 1.49 Å, 2 Ga at 1.97 to 2.10 Å and 1 Hf at 2.15 Å. One Hf lies on a 6-fold site of Ga, with 5 O at 2.05 to 2.28 Å and 1 C at 2.15 Å. Those two atoms are 2.15 Å apart. Of the host's other atoms, these have drawn apart: Ga–O from 1.94 to 3.12 Å."}}, {"method": "HSE06", "charge": 0, "stable_for_fermi_levels_eV": null, "net_spin_μB": 1, "structure": "One Hf lies on a 6-fold site of Ga, with 5 O at 2.00 to 2.20 Å and 1 C at 2.22 Å. One C lies on a 4-fold site of O, with 3 Ga at 1.91 to 2.03 Å and 1 Hf at 2.22 Å. Those two atoms are 2.22 Å apart. Its largest moments, in μB, are 0.72 on C.", "energy_eV": {"HSE06": -11620.964}, "of_which_Kumagai_Oba_correction_eV": 0}, {"method": "HSE06", "charge": -1, "stable_for_fermi_levels_eV": [3.22, 4.18], "net_spin_μB": 0, "structure": "One Hf lies on a 6-fold site of Ga, with 5 O at 2.00 to 2.25 Å and 1 C at 2.11 Å. One C lies on a 4-fold site of O, with 3 Ga at 1.87 to 1.97 Å and 1 Hf at 2.11 Å. Those two atoms are 2.11 Å apart.", "energy_eV": {"HSE06": -11617.951}, "of_which_Kumagai_Oba_correction_eV": -0.009, "nearest_atoms": ["Hf -0.08 -0.74 0.74", "C 0.08 0.74 -0.74", "Ga 1.46 0.69 -2.00", "Ga -1.64 0.74 -1.58", "Ga -0.02 2.22 0.55", "O -0.49 0.73 2.04", "O 1.96 -0.86 1.09", "O -2.04 -1.08 0.10", "O -0.35 -2.51 1.93", "O 0.13 -2.44 -0.72"], "next_state_found": {"method": "HSE06", "higher_by_eV": {"HSE06": 0.19}, "net_spin_μB": 0, "structure": "One Hf lies on a 6-fold site of Ga, with 5 O at 2.05 to 2.17 Å and 1 C at 2.08 Å. One C lies on a 4-fold site of O, with 3 Ga at 1.87 to 1.95 Å and 1 Hf at 2.08 Å. Those two atoms are 2.08 Å apart."}}], "search": {"charges_tried": [-3, -2, -1, 0, 1, 2, 3, 4, 5, 6, 7], "r2SCAN_relaxations_in_the_small_cell": 572, "r2SCAN_relaxations_in_the_main_cell": 57, "HSE06_relaxations": 36}, "host_crystal": {"lattice": "relaxed in r²SCAN", "primitive_cell_Å": ["0.0000 3.0389 0.0000", "-1.3883 0.0000 5.6397", "6.1273 -1.5195 0.0024"], "atoms_Å": ["Ga 0.7000 0.0000 1.6630", "Ga 4.0390 1.5195 3.9792", "Ga 3.9246 0.0000 1.0480", "Ga 0.8144 1.5195 4.5941", "O 1.1667 0.0000 3.4363", "O 3.5723 1.5195 2.2059", "O 2.0360 0.0000 0.3591", "O 2.7030 1.5195 5.2830", "O 5.0319 0.0000 4.2674", "O -0.2929 1.5195 1.3748"], "static_permittivity_in_r2SCAN_xx_yy_zz": [10.2, 10.4, 12.2], "supercells": {"small": {"atoms": 80, "nearest_image_Å": 9.5}, "main": {"atoms": 170, "nearest_image_Å": 12.6, "matrix": [[-2, -2, -1], [-4, 1, 0], [1, -1, -2]], "k_point": [0.23, -0.188, -0.083]}, "large": {"atoms": 340, "nearest_image_Å": 16.3}}}, "notes_on_the_results": {"notes_with_values_in_HSE06_unless_they_name_another_method": ["C_O–Hf_Ga(+5) has a charge correction of 4.2 eV, so its energy is less sure.", "C_O–Hf_Ga(+5) fits a point charge poorly, so its correction may be off by 0.3 eV, by a rough estimate.", "C_O–Hf_Ga(+3) has more of the host's atoms off their sites than at -1, so its further carriers may be held by the rearranged host as much as by the defect.", "C_O–Hf_Ga(+2) has more of the host's atoms off their sites than at -1, so its further carriers may be held by the rearranged host as much as by the defect.", "C_O–Hf_Ga(+5) has a state in which atoms of the host have joined or left their sites, which isn't counted, whether the host or a guest holds the further holes. It would lie under the less positive charges for a Fermi level below 1.91 eV. The state that is given lies 0.09 eV above it.", "C_O–Hf_Ga(+6) has a state in which atoms of the host have joined or left their sites, which isn't counted, whether the host or a guest holds the further holes. It would lie under the less positive charges for a Fermi level below 0.54 eV.", "C_O–Hf_Ga(+7) has a state in which atoms of the host have joined or left their sites, which isn't counted, whether the host or a guest holds the further holes. It would lie under the less positive charges for a Fermi level below 1.57 eV.", "C_O(+5) has a charge correction of 3.4 eV, so its energy is less sure.", "C_O(+5) fits a point charge poorly, so its correction may be off by 0.2 eV, by a rough estimate.", "C_O(+2) has more of the host's atoms off their sites than at -2, so its further carriers may be held by the rearranged host as much as by the defect.", "C_O(+6) has a state in which atoms of the host have joined or left their sites, which isn't counted, whether the host or a guest holds the further holes. It would lie under the less positive charges for a Fermi level below 1.61 eV.", "In HSE06 the host traps a hole by itself, 0.24 eV from the band's edge, so a further one that a defect holds no more than 0.05 eV deeper isn't counted."]}, "run_times": ["search of many r²SCAN relaxations, four at a time, in the small cell, 15 runs (80 atoms): 559 to 2,024 s each on 16 vCPUs (AMD EPYC, Intel Xeon).", "r²SCAN relaxation, in the main cell, 59 runs: 52 to 434 s each on 8 vCPUs (AMD EPYC, Intel Xeon).", "HSE06 band edges, in the primitive cell (10 atoms): 16 s on 32 vCPUs (AMD EPYC).", "r²SCAN band edges, in the primitive cell, 2 runs (10 atoms): 4 to 44 s each on 32 vCPUs (AMD EPYC).", "HSE06 relaxation, in the main cell, 37 runs: 7 to 22 s each on one H100.", "r²SCAN relaxation, in the large cell: 58 s on 32 vCPUs (AMD EPYC).", "r²SCAN relaxation, in the large cell, 6 runs: 6 to 12 s each on one H100.", "PBE0 relaxation, in the main cell, 7 runs: 6 to 10 s each on one H100.", "PBE0 band edges, in the primitive cell (10 atoms): 13 s on 32 vCPUs (AMD EPYC)."]}